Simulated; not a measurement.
{"formula": "Rh5Zn4Si", "space_group": "P4/mmm", "property": "Bader charges", "method": {"name": "r²SCAN, with Bader's analysis of the density", "program": "our DFT code", "known_error": "In our tests on over 100 crystals, our DFT code's and VASP's mean charges of an element differed by 0.01 e in the median, and by about 0.3 e at most, in perchlorates, where our DFT code's match a calculation with all the electrons."}, "notes": ["Sites are numbered by element in the order of the structure's list, and are given only where an element's atoms differ by 0.05 e or more.", "A Bader charge is not an oxidation state: in a salt it's usually smaller, and in an alloy it also counts how the atoms share the space.", "Our own script averages the atoms' charges, and gives any maximum of the density on a bond between two like atoms of a non-metal or metalloid to those atoms.", "Electrons between the atoms, as in an electride, count as an atom's unless the density has a maximum there."], "values": {"mean_charges_e": {"Rh": -0.57, "Zn": 0.47, "Si": 0.99}, "charges_of_unlike_sites_e": {"Rh1": -0.47, "Rh2": -0.5, "Rh3": -0.69}, "mean_basin_volumes_Å3": {"Rh": 16.0, "Zn": 10.4, "Si": 9.4}}, "structure": {"cell": {"a": 2.955, "c": 15.019}, "sites": [["Rh", "1a", 0, 0, 0], ["Rh", "2g", 0, 0, 0.2012], ["Rh", "2g", 0, 0, 0.4086], ["Zn", "2h", 0.5, 0.5, 0.1002], ["Zn", "2h", 0.5, 0.5, 0.298], ["Si", "1d", 0.5, 0.5, 0.5]], "relaxed_in": "r²SCAN", "starting_structure": "a calculated one from the Alexandria database"}, "ground_state": {"method": "r²SCAN", "program": "our DFT code", "energy_above_hull_meV_per_atom": 49, "magnetic_order": "none"}, "run_times": {"this_property": ["Our DFT code, r²SCAN single point with Bader charges (10 atoms, 676 k-points): 32 s on 4 vCPUs (AMD EPYC)."]}}